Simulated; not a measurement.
{"formula": "Mg2FePd9", "space_group": "P4/mmm", "property": "magnetic ground state among collinear orders", "method": {"name": "r²SCAN", "program": "dft", "known_error": "On metals of V to Ni other than oxides and halides in our tests, it told rightly whether a magnet has a net moment or is an antiferromagnet in 82 of 96, made strong magnets' net moments 14% too large on average, and gave moments to 13 of 22 that have no magnetic order. Its competing phases and elements may have used any of our builds. Put on one zero, their energies agreed within 0.13 meV per atom in nine of ten, but about one magnetic run in fifty ended in another state."}, "notes": ["The moments are spins alone, and a site's is that within a sphere whose radius is about 0.4 of its atom's shortest bond.", "A label such as Pd1 counts that element's sites, in the structure's order.", "Moments that are too large can reverse the polarisation's sign, as they do in iron.", "r²SCAN puts the magnetic metals Cr, Fe and Co too low in energy beside many of their compounds, so one that has been made can seem unstable, most of all where that element is among its competing phases.", "In our tests r²SCAN made most magnetic metals' net moments too large, a few by over half. A weak moment can be several times too large, and even a large one may not be real."], "caution": "Some of these results are doubtful; see the notes after them.", "values": {"magnetic_order": "ferromagnetic", "kind_of_order_is_decided_in_this_method": false, "net_moment_μB_per_formula_unit": 4.83, "magnetisation_T": 0.31, "site_moments_μB": {"Fe": 3.54, "Pd1": 0.29, "Pd2": 0.07, "Pd3": 0.1, "Pd4": 0.25}, "spin_polarisation_at_fermi_level_percent": -30, "list_of_orders": [{"order": "parallel spins", "energy_meV_per_magnetic_atom": 0}, {"order": "spins opposed in none of the Fe–Fe pairs at 3.91 Å and all at 11.70 Å", "energy_meV_per_magnetic_atom": 4.9}, {"order": "spins opposed in 1/4 of the Fe–Fe pairs at 3.91 Å and none at 11.70 Å", "energy_meV_per_magnetic_atom": 51}, {"order": "spins opposed in half of the Fe–Fe pairs at 3.91 Å and none at 11.70 Å", "energy_meV_per_magnetic_atom": 71}, {"order": "spins opposed in all of the Fe–Fe pairs at 3.91 Å and none at 11.70 Å", "energy_meV_per_magnetic_atom": 140}]}, "structure": {"cell": {"a": 3.912, "c": 11.696}, "sites": [["Mg", "2g", 0, 0, 0.3317], ["Fe", "1a", 0, 0, 0], ["Pd", "1c", 0.5, 0.5, 0], ["Pd", "2e", 0, 0.5, 0.5], ["Pd", "2h", 0.5, 0.5, 0.3293], ["Pd", "4i", 0, 0.5, 0.1595]], "relaxed_in": "r²SCAN", "starting_structure": "a calculated one from the Alexandria database"}, "ground_state": {"method": "r²SCAN", "program": "dft", "energy_above_hull_meV_per_atom": 11}, "notes_on_the_results": {"notes": ["By their coarse meshes of k-points, the list's energies can be several meV off.", "The polarisation is averaged over about 0.1 eV, and is negative since it favours the minority spin.", "The magnetic order is undecided, since the lowest states are too close to rank with confidence. One of them has opposed spins and no net moment, and the values are for another.", "No state is clearly lower than this one, of those found from eight collinear starts. The list's distances and energies, per Fe, are from rougher runs with fewer k-points, on the structure relaxed from parallel spins. With the full k-points, and relaxed only where that promised a gain, the best other state lies 0.2 meV per Fe lower. That is so slight that parallel spins are shown by convention. The list leaves out further states, from +75 up."]}}